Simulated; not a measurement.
{"formula": "NiMnTeO6", "space_group": "P4_2nm", "property": "phonon spectrum", "method": {"name": "harmonic phonons by finite displacements in r²SCAN+U", "program": "The DFT code for the forces and phonopy 4.13 for the interpolation, with our own scripts for the force constants and sums", "known_error": "In our tests of r²SCAN on magnetic insulators, mostly with a U, the highest optical frequency at Γ, without any longitudinal shift, was typically 1% from the measured one and at worst 35% (17 crystals), and the entropy, which lacks the spins' part, up to 22% too low (4)."}, "notes": ["The force constants are from frozen waves at 6 distinct wavevectors, on a superlattice that is at least 9 Å across.", "The LO–TO splitting is from Born charges and ε∞ found by perturbation theory with PBEsol+U, on the crystal as relaxed in PBEsol+U, with a U of 3.9 eV on Mn and 6.2 eV on Ni, so the longitudinal modes and the highest frequency are less sure than the rest.", "On a superlattice under 10 Å across the displacements may be off by 5% or more, since it has few of the long waves on which they rest.", "The sums over the modes are given whether or not the crystal survives to each temperature, and leave out anharmonicity, thermal expansion and the spins' part.", "An instability between the calculated wavevectors could be missed, as could a weak one to a uniform strain.", "The Debye temperature is that of a Debye spectrum with the same mean frequency, and can lie far from the usual one, which rests on the sound waves.", "The dispersion's lines are in the reciprocal axes of the conventional cell, and run from Γ up to the wave that doubles the primitive cell. A point with * is interpolated, which is least sure for the lowest branches, and can make a real mode imaginary. At ζ = 0 the longitudinal modes have their shift for that direction. On a superlattice under 10 Å across, a low mode with * can be off by half or more, as one was in our test of HfVGe.", "The values leave out spin–orbit coupling.", "The remaining notes are on the crystal's structure and ground state.", "In our tests on oxides, the gap in r²SCAN with a U missed measured ones by 0.5 eV on average, and was about as often too wide as too narrow.", "r²SCAN+U can choose the wrong magnetic order, or give one to a crystal that really has none."], "values": {"has_imaginary_modes": false, "highest_frequency_cm-1": 761, "optical_frequencies_at_gamma_cm-1": [116, 130, 130, 179, 179, 201, 203, 240, 240, 265, 268, 273, 273, 295, 295, 302, 302, 309, 320, 325, 327, 327, 351, 351, 377, 394, 406, 480, 480, 494, 508, 508, 530, 530, 533, 533, 576, 576, 578, 592, 600, 600, 630, 645, 645, 654, 660, 725, 730, 745, 760], "frequencies_at_zone_boundary_cm-1": {"Z": [76, 76, 82, 82, 149, 149, 156, 156, 203, 203, 224, 224, 260, 260, 281, 281, 288, 288, 301, 301, 302, 302, 327, 327, 357, 357, 370, 370, 401, 401, 483, 483, 506, 506, 529, 529, 532, 532, 577, 577, 580, 580, 601, 601, 638, 638, 645, 645, 662, 662, 728, 728, 759, 759], "M": [121, 121, 148, 148, 154, 154, 187, 187, 206, 206, 232, 232, 262, 262, 266, 266, 283, 283, 294, 294, 296, 296, 314, 314, 351, 351, 381, 381, 397, 397, 483, 483, 515, 515, 521, 521, 530, 530, 546, 546, 554, 554, 579, 579, 604, 604, 642, 642, 717, 717, 733, 733, 742, 742], "A": [130, 130, 139, 139, 170, 170, 186, 198, 231, 231, 238, 238, 239, 252, 260, 261, 261, 265, 283, 283, 294, 297, 298, 298, 366, 376, 378, 378, 408, 408, 486, 486, 514, 520, 520, 520, 526, 530, 533, 539, 539, 571, 582, 582, 605, 605, 642, 642, 712, 723, 728, 734, 741, 745], "X": [138, 138, 163, 163, 176, 176, 187, 187, 200, 200, 206, 206, 240, 240, 260, 260, 272, 272, 303, 303, 316, 316, 327, 327, 348, 348, 372, 372, 397, 397, 478, 478, 504, 504, 517, 517, 539, 539, 551, 551, 557, 557, 617, 617, 632, 632, 658, 658, 712, 712, 727, 727, 752, 752], "R": [139, 139, 164, 164, 176, 176, 187, 187, 206, 206, 216, 216, 242, 242, 262, 262, 276, 276, 295, 295, 302, 302, 309, 309, 359, 359, 373, 373, 401, 401, 482, 482, 505, 505, 524, 524, 526, 526, 545, 545, 569, 569, 611, 611, 634, 634, 658, 658, 717, 717, 727, 727, 746, 746]}, "dispersion_cm-1": {"(ζ, 0, 0)": {"ζ = 0": [0, 0, 0, 116, 130, 130, 179, 179, 201, 203, 240, 240, 265, 268, 273, 275, 295, 295, 302, 309, 313, 320, 325, 327, 328, 351, 377, 388, 394, 406, 480, 482, 494, 508, 509, 530, 530, 533, 543, 576, 578, 592, 595, 600, 602, 630, 645, 654, 660, 725, 730, 730, 745, 760], "ζ = 1/4*": [76, 98, 117, 144, 148, 158, 169, 187, 187, 206, 222, 228, 253, 264, 269, 277, 283, 288, 301, 307, 312, 313, 320, 337, 338, 345, 374, 384, 394, 403, 478, 479, 500, 506, 514, 524, 532, 539, 543, 560, 564, 576, 605, 614, 622, 631, 654, 656, 675, 724, 729, 734, 744, 757], "ζ = 1/2": [138, 138, 163, 163, 176, 176, 187, 187, 200, 200, 206, 206, 240, 240, 260, 260, 272, 272, 303, 303, 316, 316, 327, 327, 348, 348, 372, 372, 397, 397, 478, 478, 504, 504, 517, 517, 539, 539, 551, 551, 557, 557, 617, 617, 632, 632, 658, 658, 712, 712, 727, 727, 752, 752]}, "(ζ, ζ, 0)": {"ζ = 0": [0, 0, 0, 116, 130, 130, 179, 179, 201, 203, 240, 240, 265, 268, 273, 275, 295, 295, 302, 309, 313, 320, 325, 327, 328, 351, 377, 388, 394, 406, 480, 482, 494, 508, 509, 530, 530, 533, 543, 576, 578, 592, 595, 600, 602, 630, 645, 654, 660, 725, 730, 730, 745, 760], "ζ = 1/4*": [82, 103, 142, 160, 170, 177, 180, 190, 192, 203, 206, 226, 235, 250, 270, 283, 285, 289, 293, 300, 305, 318, 324, 331, 333, 349, 373, 388, 388, 402, 475, 484, 501, 512, 517, 524, 529, 541, 542, 551, 563, 579, 584, 602, 620, 641, 643, 646, 696, 718, 729, 731, 746, 761], "ζ = 1/2": [121, 121, 148, 148, 154, 154, 187, 187, 206, 206, 232, 232, 262, 262, 266, 266, 283, 283, 294, 294, 296, 296, 314, 314, 351, 351, 381, 381, 397, 397, 483, 483, 515, 515, 521, 521, 530, 530, 546, 546, 554, 554, 579, 579, 604, 604, 642, 642, 717, 717, 733, 733, 742, 742]}, "(0, 0, ζ)": {"ζ = 0": [0, 0, 0, 116, 130, 130, 179, 179, 201, 203, 240, 240, 265, 268, 273, 273, 295, 295, 302, 302, 309, 320, 325, 327, 327, 351, 351, 378, 394, 406, 480, 480, 508, 508, 530, 530, 533, 533, 573, 576, 576, 592, 600, 600, 630, 637, 645, 645, 654, 660, 726, 730, 753, 760], "ζ = 1/4*": [40, 40, 78, 113, 113, 128, 187, 191, 191, 199, 233, 233, 243, 277, 277, 281, 291, 291, 292, 302, 302, 318, 327, 327, 345, 354, 354, 379, 396, 404, 481, 481, 507, 507, 531, 531, 531, 531, 575, 576, 576, 587, 601, 601, 634, 639, 645, 645, 656, 662, 727, 729, 755, 761], "ζ = 1/2": [76, 76, 82, 82, 149, 149, 156, 156, 203, 203, 224, 224, 260, 260, 281, 281, 288, 288, 301, 301, 302, 302, 327, 327, 357, 357, 370, 370, 401, 401, 483, 483, 506, 506, 529, 529, 532, 532, 577, 577, 580, 580, 601, 601, 638, 638, 645, 645, 662, 662, 728, 728, 759, 759]}}, "density_of_states": {"bin_width_cm-1": 40, "percent_of_modes": [0, 1, 2, 6, 8, 8, 7, 12, 5, 7, 1, 1, 8, 10, 4, 6, 4, 3, 8, 0]}, "mean_frequency_cm-1": 411, "mean_frequency_by_element_cm-1": {"Ni": 248, "Mn": 333, "Te": 251, "O": 478}, "debye_temperature_of_the_mean_frequency_K": 788, "widest_gap_cm-1": 66, "branch_groups": [{"branches": 30, "range_cm-1": [0, 408], "kinetic_energy_percent": {"O": 46, "Ni": 19, "Te": 18, "Mn": 17}}, {"branches": 2, "range_cm-1": [474, 487], "kinetic_energy_percent": {"O": 91}}, {"branches": 22, "range_cm-1": [494, 761], "kinetic_energy_percent": {"O": 92}}], "zero_point_energy_meV_per_atom": 76.4, "vibrational_free_energy_meV_per_atom": {"50 K": 76, "100 K": 76, "200 K": 70, "298 K": 57, "600 K": -15, "1000 K": -164}, "vibrational_entropy_J_per_K_mol_atoms": {"50 K": 0.4, "100 K": 2.6, "200 K": 9.0, "298 K": 15.2, "600 K": 29.7, "1000 K": 41.7}, "isochoric_heat_capacity_J_per_K_mol_atoms": {"50 K": 1.3, "100 K": 5.6, "200 K": 13.3, "298 K": 17.9, "600 K": 22.7, "1000 K": 24.1}, "isochoric_specific_heat_at_298_K_J_per_g_K": 0.476, "mean_on_site_force_constant_N_per_m": {"Ni": 246, "Mn": 415, "Te": 644, "O": 245}, "rms_displacement_along_one_axis_at_298_K_Å": {"Ni": 0.058, "Mn": 0.051, "Te": 0.047, "O": 0.07}, "rms_displacement_along_one_axis_at_0_K_Å": {"Ni": 0.036, "Mn": 0.034, "Te": 0.027, "O": 0.052}, "rms_displacement_by_axis_at_298_K_Å": {"Ni": {"c": 0.052, "perpendicular to c": 0.061}, "Mn": {"c": 0.048, "perpendicular to c": 0.053}, "Te": {"c": 0.045, "perpendicular to c": 0.049}, "O": {"c": 0.061, "perpendicular to c": 0.075}}}, "structure": {"cell": {"a": 4.544, "c": 8.961}, "sites": [["Ni", "2a", 0, 0, 0], ["Mn", "2a", 0, 0, 0.3309], ["Te", "2a", 0, 0, 0.6673], ["O", "4c", 0.1871, 0.1871, 0.4976], ["O", "4c", 0.1989, 0.1989, 0.1727], ["O", "4c", 0.201, 0.201, 0.8269]], "relaxed_in": "r²SCAN+U (U = 2.4 eV on Ni and 1.7 eV on Mn)", "starting_structure": "a calculated one from the Alexandria database"}, "ground_state": {"method": "r²SCAN+U", "program": "dft", "energy_above_hull_meV_per_atom": 0, "magnetic_order": "ferromagnetic"}, "notes_on_the_results": {"notes": ["The optical frequencies at Γ are without the shift of the longitudinal modes, which takes none above the highest.", "The zone's boundary is listed only where a wave doubles the cell. The softest mode there has 41% of its kinetic energy on Te, 26% on O, 17% on Ni and 16% on Mn, and moves the atoms mostly perpendicular to c.", "The forces are those of its calculated ferromagnetic order at 0 K."]}, "run_times": {"this_property": ["r²SCAN+U single point, 74 runs (spin-polarised): from 33 s (18 atoms, 512 k-points) to 4.4 min (36 atoms, 256 k-points) on 16 vCPUs (AMD EPYC), summing to 3.7 h.", "PBEsol+U single point, 5 runs (18 atoms, spin-polarised): from 10 s (32 k-points, light settings) to 37 s (192 k-points) on 4 vCPUs, summing to 1.8 min.", "PBEsol+U relaxation (18 atoms, 100 k-points, spin-polarised, 6 steps): 16 s on 16 vCPUs (AMD EPYC).", "PBEsol+U search for the lowest filling of the orbitals (18 atoms, 18 k-points, spin-polarised, light settings): 40 s on 4 vCPUs (Intel Xeon).", "PBEsol+U single point with band energies (18 atoms, 192 k-points, bands at 73 k-points, spin-polarised): 16 s on 16 vCPUs (AMD EPYC).", "PBEsol+U single point with band energies (18 atoms, 192 k-points, bands at 6 k-points, spin-polarised): 40 s on 4 vCPUs (Intel Xeon).", "PBEsol+U DFPT permittivity and Born charges with their ground state (18 atoms, 192 k-points, further k-points of its own for the field's response, spin-polarised): 1.9 min on 16 vCPUs (AMD EPYC).", "phonopy, phonon spectrum and thermal properties from given force constants (18 atoms): 4 s on 4 vCPUs (AMD EPYC).", "phonopy, phonon density of states from given force constants (18 atoms): 2 s on 4 vCPUs (AMD EPYC).", "phonopy, phonon dispersion from given force constants (18 atoms): 2 s on 4 vCPUs (AMD EPYC).", "Together these used 60 vCPU-hours."]}}